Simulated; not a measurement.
{"formula": "La5RhSb2", "space_group": "Pnma", "property": "magnetic ground state among collinear orders", "method": {"name": "r²SCAN+rVV10", "program": "dft", "known_error": "On metals with no moment on V to Ni or in an f shell in our tests, it told rightly whether a magnet has a net moment or is an antiferromagnet in 4 of 7, gave moments to 7 of 18 that have no magnetic order, and made weak magnets' moments several times too large. Its competing phases and elements may have used any of our builds. Put on one zero, their energies agreed within 0.13 meV per atom in nine of ten, but about one magnetic run in fifty ended in another state."}, "notes": ["The values with spin–orbit coupling rest on a further run, with no atom moved and the spins started along c. All the others leave it out.", "The polarisation is averaged over about 0.1 eV."], "caution": "Some of these results are doubtful; see the notes after them.", "structure": {"cell": {"a": 12.843, "b": 9.219, "c": 8.346}, "sites": [["La", "4c", 0.003, 0.25, 0.0435], ["La", "4c", 0.1991, 0.25, 0.6261], ["La", "4c", 0.2955, 0.25, 0.1499], ["La", "8d", 0.0641, 0.538, 0.3127], ["Rh", "4c", 0.0136, 0.25, 0.4273], ["Sb", "8d", 0.1734, 0.0064, 0.9231]], "relaxed_in": "r²SCAN+rVV10", "starting_structure": "a calculated one from the Alexandria database"}, "values": {"magnetic_order": "ferromagnetic", "kind_of_order_is_decided_in_this_method": false, "net_moment_μB_per_formula_unit": 0.2, "magnetisation_T": 0.009, "spin_polarisation_at_fermi_level_percent": 1, "with_spin_orbit": {"net_spin_moment_μB_per_formula_unit": 0.18}, "without_it_on_the_same_k_points": {"net_spin_moment_μB_per_formula_unit": 0.18}}, "ground_state": {"method": "r²SCAN+rVV10", "program": "dft", "energy_above_hull_meV_per_atom": 0}, "notes_on_the_results": {"notes": ["The magnetic order is undecided, since a rougher run with opposed spins, which are slight within the atomic spheres, ended near or below parallel spins and wasn't followed up. The values are for the lowest of the other states. The moment lies between the atoms. DFT often gives a metal weak moments that the real one lacks, so this one's may not be real.", "No state is clearly lower than this one, of those found from 12 collinear starts. One rougher run, whose opposed spins are slight within the atomic spheres, ended 0.2 meV per magnetic atom above parallel spins, and isn't counted among the other states. The atoms that count as magnetic here are 2/5 of the La and all of the Rh."]}}